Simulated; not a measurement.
{"formula": "VSb2", "space_group": "Fddd", "property": "orbital make-up of the electronic states", "method": {"name": "r²SCAN, with Löwdin's projections of the states", "program": "our DFT code", "known_error": "In our tests on 61 crystals, our DFT code and VASP agreed within 0.05 eV on a centre and 1 point on a share nine times in ten, but another choice of orbitals often changes a share by 10 to 60% of itself, and typically moves a centre by 0.1 eV, or by 0.3 for an early metal's d and 0.7 for a metal's p."}, "notes": ["Our DFT code projects the states on free atoms' orbitals, made orthogonal by Löwdin's method, and our own script averages over energy, so counts and shares are approximate.", "A shell's centre is the mean energy of the middle 80% of its filled states, over all its element's atoms, and its marks are the means around their 10% and 90% points. Its count includes its share of the bonds, so a formally empty shell has one too.", "Energies are from the Fermi level, and states are counted down to −17 eV. A shell may have gaps between its marks, so its centre is a mean and needn't be a level. Weight in a distant band can pull a mark far out, and the centre too.", "Densities of states are of both spins, and are converged to about 5%, except beside narrow peaks and in dips. Those at the Fermi level are averaged over about 0.1 eV, so beside a steep edge they take in its tail.", "The rest of the states lies in shells that aren't named, such as most elements' outer s, or in no orbital, as between the atoms. Most metals' empty p shells aren't projected on, so their neighbours' counts and shares take in part of that weight.", "These states are calculated without spin–orbit coupling, which would split Sb 5p.", "The remaining notes are on the crystal's structure and ground state.", "r²SCAN can give a metal moments that are too large, or that the real one lacks, and can choose the wrong order.", "r²SCAN's large moments on V made several metals' volumes over 5% too large in our tests."], "caution": "The crystal's structure or ground state is in some doubt; see the notes after the results.", "values": {"filled_shells": {"V 3d": {"electrons_per_atom": 4.0, "centre_eV": -1.86, "lower_mark_eV": -4.6, "upper_mark_eV": -0.3}, "Sb 5s": {"electrons_per_atom": 1.7, "centre_eV": -9.71, "lower_mark_eV": -12.3, "upper_mark_eV": -4.9}, "Sb 5p": {"electrons_per_atom": 3.4, "centre_eV": -3.69, "lower_mark_eV": -7.9, "upper_mark_eV": -1.2}}, "states_at_the_fermi_level_per_eV_per_atom": 0.36, "mean_states_per_eV_per_atom_in_ranges_from_the_fermi_level": {"−1.5 to 0 eV": 0.58, "−0.3 to 0 eV": 0.64, "0 to 0.3 eV": 0.57, "0 to 1.5 eV": 0.87}, "shares_at_the_fermi_level_percent": {"V 3d": 65, "Sb 5p": 26, "Sb 5s": 4, "the rest": 5}, "states_at_the_fermi_level_per_eV_per_atom_of_its_element": {"V 3d": 0.69, "Sb 5s": 0.02, "Sb 5p": 0.14}}, "structure": {"origin_choice": 2, "cell": {"a": 5.413, "b": 9.929, "c": 18.609}, "sites": [["V", "16g", 0.125, 0.125, 0.2484], ["Sb", "16f", 0.125, 0.2964, 0.125], ["Sb", "16g", 0.125, 0.125, 0.5471]], "relaxed_in": "r²SCAN", "starting_structure": "a calculated one from the Open Quantum Materials Database"}, "ground_state": {"method": "r²SCAN", "program": "our DFT code", "energy_above_hull_meV_per_atom": 148, "magnetic_order": "antiferromagnetic"}, "notes_on_the_results": {"notes": ["Within 1.5 eV of the Fermi level the density of states, per eV and atom and averaged over about 0.1 eV, is highest (1.07) at +1.35 eV. Within 1.5 eV of the Fermi level it is lowest (0.35) at +0.05 eV.", "The remaining notes are on the crystal's structure and ground state.", "Another structure of this formula, one built by analogy with a form of CrSb₂, in space group Pnnm, lies 93 meV per atom below the crystal.", "Another structure of this formula, a measured one (COD 8100157) in space group I4/mcm, lies 43 meV per atom below the crystal."]}, "run_times": {"this_property": ["Our DFT code, r²SCAN single point with density of states (12 atoms, 8×8×8 k-mesh, 14×14×14 k-mesh for the density of states, spin-polarised): 9.4 min on 16 vCPUs (Intel Xeon)."]}}